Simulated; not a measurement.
{"formula": "Au", "space_group": "Fm-3m", "property": "the elastic constants, and the bulk, shear and Young's moduli, in a hybrid", "method": {"name": "small strains in a hybrid, starting from the crystal as relaxed in r²SCANh", "program": "dft", "run_in": "r²SCANh", "as_run": ["The DFT code strained the relaxed crystal in r²SCANh. Its stresses are corrected for a coarse k-mesh by runs of r²SCAN. r²SCAN has next to no gap there, so that correction is rough. With unscreened exchange a metal's shear constants may be further off."], "in_general": "The crystal is strained slightly along each independent direction, in the hybrid that relaxed it and its own magnetic order. Each cell's atoms are relaxed on a coarse k-mesh, and r²SCAN's change of stress on a fine one corrects for that, except in a magnetic or correlated insulator, or where a strain nearly closes r²SCAN's gap. The moduli are Hill's means at 0 K. The DFT code relaxes the crystal and each strained cell's atoms, and gives the stresses. Our own scripts combine them and fit the constants."}, "caution": "Some of these results are doubtful; see the notes after them.", "values": {"bulk_modulus_in_GPa": 155, "shear_modulus_in_GPa": 19, "Young's_modulus_in_GPa": 55}, "structure": {"cell": {"a": 4.119}, "sites": [["Au", "4a", 0, 0, 0]], "relaxed_in": "r²SCANh", "starting_structure": "a measured one from the Crystallography Open Database"}, "notes_on_the_results": {"notes": ["The DFT code strained the relaxed crystal in r²SCANh. Its stresses are corrected for a coarse k-mesh by runs of r²SCAN. r²SCAN has next to no gap there, so that correction is rough. With unscreened exchange a metal's shear constants may be further off.", "Elastic constants in GPa (atoms relaxed under strains of about 2%): C₁₁ = 168, C₁₂ = 148, C₄₄ = 28.4.", "A polycrystal, by Hill's mean: bulk modulus 155 GPa, shear modulus 19.0 GPa, Young's modulus 54.7 GPa, Poisson's ratio 0.44.", "With 4,096 k-points on the coarse mesh in place of 2,744, the bulk and shear moduli are 155 and 21.0 GPa, and single strains' stiffnesses move by up to 18%.", "Held at the hybrid's lattice and not its own, and with its atoms relaxed, r²SCAN gives a bulk modulus of 158 GPa and a shear modulus of 19.2 GPa."], "on_the_method": {"caveats": ["With 4,096 k-points on the coarse mesh in place of 2,744, the bulk and shear moduli are 155 and 21.0 GPa, and single strains' stiffnesses move by up to 18%."]}}, "run_times": {"this_calculation": ["r²SCAN relaxation in a fixed cell for the elastic constants (1 atom, 28×28×28 k-mesh, 1 step): 14 s on 4 vCPUs (Intel Xeon).", "r²SCAN relaxation in a fixed cell for the elastic constants, 2 runs (1 atom, 28×28×28 k-mesh, 1 step): 5 to 7 s each on 16 vCPUs (AMD EPYC).", "r²SCANh relaxation in a fixed cell for the elastic constants, 2 runs (1 atom, 14×14×14 k-mesh, 1 step): 56 to 69 s each on 16 vCPUs (AMD EPYC).", "r²SCAN single point for the elastic constants, 6 runs (1 atom): from 2 s (14×14×14 k-mesh) to 10 s (28×28×28 k-mesh) on 4 vCPUs, summing to 32 s.", "r²SCANh single point for the elastic constants, 2 runs (1 atom, 16×16×16 k-mesh): 59 to 79 s each on 16 vCPUs (AMD EPYC).", "Together these used 76 vCPU-minutes."]}}